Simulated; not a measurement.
{"formula": "V(CO3)2", "space_group": "C2/c", "property": "a calculation that gave no result", "of": {"calculation": "magnetocrystalline anisotropy", "settings": {"functional": "r2SCAN", "self-consistent": false}}, "method": {"name": "magnetocrystalline anisotropy, for the crystal as relaxed in r²SCAN+U (U = 1 eV on V)", "program": "dft"}, "notes": ["The remaining notes are on the crystal's structure and ground state.", "r²SCAN+U can choose the wrong magnetic order, or give one to a crystal that really has none.", "A U can give moments to a compound with one d electron that really has none, as it does the metal SrVO₃, and VO₂, whose ions really pair."], "caution": "The crystal's structure or ground state is in some doubt; see the notes after the results.", "structure": {"cell": {"a": 8.072, "b": 8.996, "c": 6.406, "beta": 106.87}, "sites": [["V", "4e", 0, 0.1736, 0.25], ["C", "8f", 0.2072, 0.1019, 0.7], ["O", "8f", 0.0865, 0.1709, 0.5496], ["O", "8f", 0.1521, 0.3343, 0.2096], ["O", "8f", 0.1811, 0.0288, 0.2562]], "relaxed_in": "r²SCAN+U (U = 1 eV on V)", "starting_structure": "a calculated one from the Alexandria database"}, "ground_state": {"method": "r²SCAN+U", "program": "dft", "energy_above_hull_meV_per_atom": 77, "magnetic_order": "ferromagnetic", "kind_of_order_is_decided_in_this_method": false}, "notes_on_the_results": {"notes": ["The anisotropy is not settled, since second variation couldn't be solved, and self-consistent runs alone aren't made for an order of so low a symmetry. The finest k-mesh has 75 points, with a smearing of 0.05 eV.", "The remaining notes are on the crystal's structure and ground state.", "Another structure of this formula, one from the Materials Project in space group P2_1/c, lies 23 meV per atom below the crystal.", "The magnetic order is undecided, since the lowest states are too close to rank with confidence.", "The gap depends on the order: in r²SCAN+U and on the same k-points, another state, with opposed spins and no net moment, has a gap that is 0.23 eV wider."]}, "run_times": {"this_calculation": ["r²SCAN single point with force-theorem magnetic anisotropy, stopped by an error (18 atoms, 75 k-points, spin-polarised): 25 s on 16 vCPUs (AMD EPYC).", "r²SCAN single point (18 atoms, 75 k-points, spin-polarised): 11 s on 16 vCPUs (AMD EPYC).", "pymatgen, Ewald sums of magnetic dipoles: 1 s on 4 vCPUs (AMD EPYC).", "Together these used 9.7 vCPU-minutes."]}}